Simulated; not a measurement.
{"formula": "Co3InSnS2", "space_group": "R-3m", "property": "phonon spectrum", "method": {"name": "harmonic phonons by finite displacements in r²SCAN", "program": "The DFT code for the forces and phonopy 4.13 for the interpolation, with our own scripts for the force constants and sums", "known_error": "In our tests of r²SCAN on insulators without moments, the highest optical frequency at Γ, without any longitudinal shift, was typically 1.3% from the measured one (91 crystals) and the entropy at 298 K 1.2% (62), with nine in ten within about 6 and 4%, but one soft polar mode was 30% too low."}, "notes": ["The force constants are from frozen waves at 4 distinct wavevectors, on a superlattice that is at least 10 Å across.", "The sums over the modes are given whether or not the crystal survives to each temperature, and leave out anharmonicity and thermal expansion.", "An instability between the calculated wavevectors could be missed, as could a weak one to a uniform strain.", "The Debye temperature is that of a Debye spectrum with the same mean frequency, and can lie far from the usual one, which rests on the sound waves.", "The dispersion's lines are in the reciprocal axes of the conventional cell, and run from Γ up to the wave that doubles the primitive cell. A point with * is interpolated, which is least sure for the lowest branches, and can make a real mode imaginary. Without the LO–TO splitting, its longitudinal modes may be too low at ζ = 0, and any interpolated point is less sure.", "Wavevectors q are in the reciprocal axes of the conventional cell.", "The values leave out spin–orbit coupling.", "The remaining notes are on the crystal's structure and ground state.", "r²SCAN puts the magnetic metals Cr, Fe and Co too low in energy beside many of their compounds, so this crystal's energy above the hull may be too high."], "caution": "Some of these results are doubtful; see the notes after them.", "structure": {"cell": {"a": 5.252, "c": 13.528}, "sites": [["Co", "9d", 0.5, 0, 0.5], ["In", "3a", 0, 0, 0], ["Sn", "3b", 0, 0, 0.5], ["S", "6c", 0, 0, 0.279]], "relaxed_in": "r²SCAN", "starting_structure": "a calculated one from the Materials Project"}, "values": {"has_imaginary_modes": false, "highest_frequency_cm-1": 427, "optical_frequencies_at_gamma_cm-1": [68, 100, 100, 146, 169, 169, 169, 169, 173, 272, 272, 279, 320, 320, 391, 391, 402, 424], "frequencies_at_zone_boundary_cm-1": {"q = (0, 1/2, 1)": [44, 88, 110, 120, 125, 128, 129, 153, 161, 173, 190, 198, 215, 220, 265, 328, 355, 372, 392, 415, 418], "q = (1/2, 0, 1/2)": [59, 79, 92, 117, 123, 133, 143, 151, 166, 175, 201, 202, 210, 222, 270, 322, 344, 366, 400, 417, 427], "q = (0, 0, 3/2)": [69, 78, 78, 93, 93, 138, 146, 146, 162, 169, 171, 171, 268, 268, 281, 316, 316, 396, 396, 401, 418]}, "dispersion_cm-1": {"(ζ, 0, 0)": {"ζ = 0": [0, 0, 0, 68, 100, 100, 147, 169, 169, 169, 169, 173, 272, 272, 279, 320, 320, 391, 391, 402, 424], "ζ = 3/8*": [53, 73, 86, 104, 113, 140, 147, 156, 158, 171, 188, 189, 230, 236, 270, 323, 337, 375, 397, 413, 427], "ζ = 3/4*": [52, 81, 99, 101, 114, 134, 141, 144, 152, 175, 176, 180, 250, 252, 272, 319, 336, 380, 398, 408, 422], "ζ = 9/8*": [56, 66, 83, 99, 100, 133, 142, 149, 152, 170, 173, 178, 263, 265, 276, 320, 322, 393, 393, 404, 419], "ζ = 3/2": [44, 88, 110, 120, 125, 128, 129, 153, 161, 173, 190, 198, 215, 220, 265, 328, 355, 372, 392, 415, 418]}, "(ζ, ζ, 0)": {"ζ = 0": [0, 0, 0, 68, 100, 100, 147, 169, 169, 169, 169, 173, 272, 272, 279, 320, 320, 391, 391, 402, 424], "ζ = 1/6*": [47, 64, 82, 91, 108, 123, 148, 161, 162, 169, 174, 187, 243, 255, 269, 323, 331, 381, 395, 411, 427], "ζ = 1/4*": [53, 80, 96, 99, 123, 143, 152, 156, 161, 168, 176, 206, 214, 240, 259, 325, 342, 372, 397, 416, 425], "ζ = 1/3*": [51, 93, 93, 115, 133, 134, 146, 154, 165, 174, 184, 192, 217, 241, 244, 327, 354, 363, 398, 419, 422], "ζ = 1/2": [44, 88, 110, 120, 125, 128, 129, 153, 161, 173, 190, 198, 215, 220, 265, 328, 355, 372, 392, 415, 418]}, "(0, 0, ζ)": {"ζ = 0": [0, 0, 0, 68, 100, 100, 147, 169, 169, 169, 169, 173, 272, 272, 279, 320, 320, 391, 391, 402, 424], "ζ = 3/8*": [26, 26, 40, 79, 100, 100, 145, 166, 166, 169, 169, 176, 271, 271, 279, 320, 320, 392, 392, 402, 422], "ζ = 3/4*": [50, 50, 59, 100, 100, 110, 142, 157, 157, 170, 170, 180, 270, 270, 280, 319, 319, 393, 393, 403, 419], "ζ = 9/8*": [67, 69, 69, 96, 96, 139, 142, 149, 149, 171, 171, 178, 268, 268, 281, 317, 317, 395, 395, 402, 418], "ζ = 3/2": [69, 78, 78, 93, 93, 138, 146, 146, 162, 169, 171, 171, 268, 268, 281, 316, 316, 396, 396, 401, 418]}}, "density_of_states": {"bin_width_cm-1": 25, "percent_of_modes": [0, 2, 4, 8, 9, 11, 14, 7, 4, 4, 7, 0, 3, 5, 3, 7, 9, 1]}, "mean_frequency_cm-1": 218, "mean_frequency_by_element_cm-1": {"Co": 219, "In": 112, "Sn": 123, "S": 318}, "debye_temperature_of_the_mean_frequency_K": 419, "widest_gap_cm-1": 35, "branch_groups": [{"branches": 15, "range_cm-1": [0, 281], "kinetic_energy_percent": {"Co": 49, "In": 20, "Sn": 20, "S": 11}}, {"branches": 6, "range_cm-1": [316, 427], "kinetic_energy_percent": {"S": 74, "Co": 26}}], "zero_point_energy_meV_per_atom": 40.6, "vibrational_free_energy_meV_per_atom": {"50 K": 40, "100 K": 37, "200 K": 22, "298 K": -4, "600 K": -122, "1000 K": -339}, "vibrational_entropy_J_per_K_mol_atoms": {"50 K": 2.7, "100 K": 9.0, "200 K": 20.5, "298 K": 28.9, "600 K": 45.4, "1000 K": 57.9}, "isochoric_heat_capacity_J_per_K_mol_atoms": {"50 K": 5.6, "100 K": 12.9, "200 K": 19.9, "298 K": 22.3, "600 K": 24.2, "1000 K": 24.7}, "isochoric_specific_heat_at_298_K_J_per_g_K": 0.33, "mean_on_site_force_constant_N_per_m": {"Co": 199, "In": 96, "Sn": 129, "S": 209}, "rms_displacement_along_one_axis_at_298_K_Å": {"Co": 0.072, "In": 0.087, "Sn": 0.096, "S": 0.072}, "rms_displacement_along_one_axis_at_0_K_Å": {"Co": 0.04, "In": 0.039, "Sn": 0.039, "S": 0.045}, "rms_displacement_by_axis_at_298_K_Å": {"Co": {"c": 0.079, "perpendicular to c": 0.068}, "In": {"c": 0.066, "perpendicular to c": 0.095}, "Sn": {"c": 0.14, "perpendicular to c": 0.063}, "S": {"c": 0.066, "perpendicular to c": 0.075}}}, "ground_state": {"method": "r²SCAN", "program": "dft", "energy_above_hull_meV_per_atom": 34, "magnetic_order": "none"}, "notes_on_the_results": {"notes": ["With so small a gap the electrons are smeared by 0.15 eV, as a metal's are, which can put some of them across it.", "The band gap in r²SCAN is too small for Born charges, so the LO–TO splitting is left out near Γ, and the top of each band of modes may be too low. So may the highest frequency, and any gap between the bands may be too wide or not be real.", "The zone's boundary is listed only where a wave doubles the cell. The softest mode there has 72% of its kinetic energy on Sn and 22% on In. Sn moves furthest.", "The remaining notes are on the crystal's structure and ground state.", "In r²SCAN, a gap as narrow as this crystal's is often half the real one, or less."]}, "run_times": {"this_property": ["r²SCAN single point (7 atoms, 10×10×10 k-mesh): 33 s on 4 vCPUs (AMD EPYC).", "r²SCAN single point, 29 runs: from 22 s (7 atoms, 10×10×10 k-mesh) to 86 s (14 atoms, 500 k-points) on 16 vCPUs, summing to 22 min.", "phonopy, phonon spectrum and thermal properties from given force constants (7 atoms): 2 s on 4 vCPUs (AMD EPYC).", "phonopy, phonon density of states from given force constants (7 atoms): 1 s on 4 vCPUs (AMD EPYC).", "phonopy, phonon dispersion from given force constants (7 atoms): 1 s on 4 vCPUs (AMD EPYC).", "Together these used 6.0 vCPU-hours."]}}